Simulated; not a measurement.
{"series": "Wurtzites with 8 B on cation sites, in a cell of 48 formula units, as a film at -3% strain", "what_changes": "the host", "about": "These values are gathered from the members' own records, and the series may have further members that aren't given here. A pair of members is compared in the methods that have both. The methods disagree on it if two put it in opposite orders, each by more than any stated margin, and it's otherwise too close to tell if one is within that margin. Signs are counted likewise. A percentage is null where the mean size is within the margin. Agreement between methods doesn't show that they're right.", "quantities": [{"quantity": "the wurtzite phase's gap, in eV", "methods_and_checks": ["DFT, from structures that the learned potential PET-MAD proposed. Each semilocal functional has its own relaxations, and any other method is a single point on those of r²SCAN+rVV10. A film is a bulk cell, strained from its own composition's stress-free wurtzite phase. The gap counts a defect's level. The nearest checks against measurements follow. The HSE06 gap, against AlScN, AlBN, AlYN and ZnMgO films: 12% off on 13 values (mark 10%); the changes are 39% off; 7 of 8 go the right way. This missed our marks."], "members": [{"member": "AlN", "r²SCAN+rVV10": 4.78, "r²SCAN": 4.69, "PBEsol": 4.48, "LDA": 4.52, "HSE06": 5.48}, {"member": "GaN", "r²SCAN+rVV10": 2.84, "r²SCAN": 2.84, "PBEsol": 2.35, "LDA": 2.58, "HSE06": 3.78}, {"member": "Al0.67Sc0.33N", "r²SCAN+rVV10": 2.61, "r²SCAN": 2.61, "PBEsol": 2.26, "LDA": 2.23, "HSE06": 3.45}], "agreement": {"margin": 0.03, "all methods": {"on_each_member's_sign": {"agree": 3, "disagree": 0}, "on_each_pair's_order": {"agree": 3, "disagree": 0}}, "r²SCAN against r²SCAN+rVV10": {"on_each_member's_sign": {"agree": 3, "disagree": 0}, "on_each_pair's_order": {"agree": 3, "disagree": 0}, "mean_difference": -0.03, "mean_absolute_difference_as_percent_of_the_mean_size": 0.9, "mean_absolute_difference_in_changes_between_members_as_percent_of_their_mean_size": 4.1}, "PBEsol against r²SCAN+rVV10": {"on_each_member's_sign": {"agree": 3, "disagree": 0}, "on_each_pair's_order": {"agree": 3, "disagree": 0}, "mean_difference": -0.38, "mean_absolute_difference_as_percent_of_the_mean_size": 11.1, "mean_absolute_difference_in_changes_between_members_as_percent_of_their_mean_size": 8.8}, "LDA against r²SCAN+rVV10": {"on_each_member's_sign": {"agree": 3, "disagree": 0}, "on_each_pair's_order": {"agree": 3, "disagree": 0}, "mean_difference": -0.3, "mean_absolute_difference_as_percent_of_the_mean_size": 8.8, "mean_absolute_difference_in_changes_between_members_as_percent_of_their_mean_size": 5.5}, "HSE06 against r²SCAN+rVV10": {"on_each_member's_sign": {"agree": 3, "disagree": 0}, "on_each_pair's_order": {"agree": 3, "disagree": 0}, "mean_difference": 0.827, "mean_absolute_difference_as_percent_of_the_mean_size": 24.2, "mean_absolute_difference_in_changes_between_members_as_percent_of_their_mean_size": 11.1}}}, {"quantity": "the barrier to uniform reversal by the layered hexagonal structure, in meV per formula unit", "methods_and_checks": ["DFT, from structures that the learned potential PET-MAD proposed. Each semilocal functional has its own relaxations, and any other method is a single point on those of r²SCAN+rVV10. A film is a bulk cell, strained from its own composition's stress-free wurtzite phase. A barrier is its top over the starting state, so it leaves out the larger climb from any lower structure on the way. Barriers have no measured values. The nearest checks against measurements follow, for r²SCAN+rVV10. The steepest slope of a uniform reversal's energy against its polarisation, in stress-free cells, against alloy films' coercive fields: 4.0 times as large on 9 values (mark 50%). This missed our marks. In clamped AlScN it's 6 times. Films switch by nuclei and moving walls. That slope's relative changes, against those of coercive fields: the changes are 39% off; 12 of 14 go the right way. This met our marks."], "members": [{"member": "AlN", "r²SCAN+rVV10": 479.0, "r²SCAN": 463.2, "PBEsol": 471.7, "LDA": 494.6, "HSE06": 471.5}, {"member": "GaN", "r²SCAN+rVV10": 465.2, "r²SCAN": 429.6, "PBEsol": 452.5, "LDA": 491.8, "HSE06": 431.1}, {"member": "Al0.67Sc0.33N", "r²SCAN+rVV10": 291.3, "r²SCAN": 290.9, "PBEsol": 270.5, "LDA": 275.7, "HSE06": 290.3}], "agreement": {"margin": 2.0, "all methods": {"on_each_member's_sign": {"agree": 3, "disagree": 0}, "on_each_pair's_order": {"agree": 3, "disagree": 0}}, "r²SCAN against r²SCAN+rVV10": {"on_each_member's_sign": {"agree": 3, "disagree": 0}, "on_each_pair's_order": {"agree": 3, "disagree": 0}, "mean_difference": -17.3, "mean_absolute_difference_as_percent_of_the_mean_size": 4.2, "mean_absolute_difference_in_changes_between_members_as_percent_of_their_mean_size": 18.8}, "PBEsol against r²SCAN+rVV10": {"on_each_member's_sign": {"agree": 3, "disagree": 0}, "on_each_pair's_order": {"agree": 3, "disagree": 0}, "mean_difference": -13.6, "mean_absolute_difference_as_percent_of_the_mean_size": 3.3, "mean_absolute_difference_in_changes_between_members_as_percent_of_their_mean_size": 7.2}, "LDA against r²SCAN+rVV10": {"on_each_member's_sign": {"agree": 3, "disagree": 0}, "on_each_pair's_order": {"agree": 3, "disagree": 0}, "mean_difference": 8.87, "mean_absolute_difference_as_percent_of_the_mean_size": 4.7, "mean_absolute_difference_in_changes_between_members_as_percent_of_their_mean_size": 22.5}, "HSE06 against r²SCAN+rVV10": {"on_each_member's_sign": {"agree": 3, "disagree": 0}, "on_each_pair's_order": {"agree": 3, "disagree": 0}, "mean_difference": -14.2, "mean_absolute_difference_as_percent_of_the_mean_size": 3.4, "mean_absolute_difference_in_changes_between_members_as_percent_of_their_mean_size": 17.6}}}, {"quantity": "the barrier on the lowest free path found, in meV per formula unit", "methods_and_checks": ["DFT, from structures that the learned potential PET-MAD proposed. Each semilocal functional has its own relaxations, and any other method is a single point on those of r²SCAN+rVV10. A film is a bulk cell, strained from its own composition's stress-free wurtzite phase. A barrier is its top over the starting state, so it leaves out the larger climb from any lower structure on the way. On a free path the rows of atoms needn't reverse in step, so its barrier depends on the cell's size. The main method is r²SCAN+rVV10. The other methods have only the saddle that is highest in the main one. Barriers have no measured values. The nearest checks against measurements follow, for r²SCAN+rVV10. The steepest slope of a uniform reversal's energy against its polarisation, in stress-free cells, against alloy films' coercive fields: 4.0 times as large on 9 values (mark 50%). This missed our marks. In clamped AlScN it's 6 times. Films switch by nuclei and moving walls. That slope's relative changes, against those of coercive fields: the changes are 39% off; 12 of 14 go the right way. This met our marks."], "members": [{"member": "AlN", "r²SCAN+rVV10": 83.0, "r²SCAN": 77.5, "PBEsol": 85.5, "LDA": 91.1, "HSE06": 80.0}, {"member": "GaN", "r²SCAN+rVV10": 118.8, "r²SCAN": 110.3, "PBEsol": 115.0, "LDA": 124.9, "HSE06": 107.7}, {"member": "Al0.67Sc0.33N", "note": "Its own record lists a doubt. In PET-MAD the free path passes through a structure 35 meV per formula unit below both polar states. The barrier that is given counts from the start, and the climb out of that structure is larger.", "r²SCAN+rVV10": 22.6, "r²SCAN": 18.0, "PBEsol": 23.2, "LDA": 26.7, "HSE06": 16.8}], "agreement": {"margin": 2.0, "all methods": {"on_each_member's_sign": {"agree": 3, "disagree": 0}, "on_each_pair's_order": {"agree": 3, "disagree": 0}}, "r²SCAN against r²SCAN+rVV10": {"on_each_member's_sign": {"agree": 3, "disagree": 0}, "on_each_pair's_order": {"agree": 3, "disagree": 0}, "mean_difference": -6.2, "mean_absolute_difference_as_percent_of_the_mean_size": 8.3, "mean_absolute_difference_in_changes_between_members_as_percent_of_their_mean_size": 4.1}, "PBEsol against r²SCAN+rVV10": {"on_each_member's_sign": {"agree": 3, "disagree": 0}, "on_each_pair's_order": {"agree": 3, "disagree": 0}, "mean_difference": -0.233, "mean_absolute_difference_as_percent_of_the_mean_size": 3.1, "mean_absolute_difference_in_changes_between_members_as_percent_of_their_mean_size": 6.5}, "LDA against r²SCAN+rVV10": {"on_each_member's_sign": {"agree": 3, "disagree": 0}, "on_each_pair's_order": {"agree": 3, "disagree": 0}, "mean_difference": 6.1, "mean_absolute_difference_as_percent_of_the_mean_size": 8.2, "mean_absolute_difference_in_changes_between_members_as_percent_of_their_mean_size": 4.2}, "HSE06 against r²SCAN+rVV10": {"on_each_member's_sign": {"agree": 3, "disagree": 0}, "on_each_pair's_order": {"agree": 3, "disagree": 0}, "mean_difference": -6.63, "mean_absolute_difference_as_percent_of_the_mean_size": 8.9, "mean_absolute_difference_in_changes_between_members_as_percent_of_their_mean_size": 8.4}}}, {"quantity": "the polarisation that reverses by the layered hexagonal structure, in μC/cm²", "methods_and_checks": ["DFT, from structures that the learned potential PET-MAD proposed. Each semilocal functional has its own relaxations, and any other method is a single point on those of r²SCAN+rVV10. A film is a bulk cell, strained from its own composition's stress-free wurtzite phase. The nearest checks against measurements follow, for r²SCAN+rVV10. The polarisation, against the remanent one of AlScN, AlBN, AlYN, AlGdN, GaScN and ZnMgO films: 7% off on 15 values (mark 10%); the changes are 37% off; 6 of 6 go the right way. This met our marks."], "members": [{"member": "AlN", "r²SCAN+rVV10": 156.3, "r²SCAN": 155.6, "PBEsol": 156.9, "LDA": 159.8}, {"member": "GaN", "r²SCAN+rVV10": 153.7, "r²SCAN": 152.5, "PBEsol": 153.9, "LDA": 157.4}, {"member": "Al0.67Sc0.33N", "r²SCAN+rVV10": 119.0, "r²SCAN": 119.2, "PBEsol": 117.8, "LDA": 119.1}], "agreement": {"margin": 0.3, "all methods": {"on_each_member's_sign": {"agree": 3, "disagree": 0}, "on_each_pair's_order": {"agree": 3, "disagree": 0}}, "r²SCAN against r²SCAN+rVV10": {"on_each_member's_sign": {"agree": 3, "disagree": 0}, "on_each_pair's_order": {"agree": 3, "disagree": 0}, "mean_difference": -0.567, "mean_absolute_difference_as_percent_of_the_mean_size": 0.5, "mean_absolute_difference_in_changes_between_members_as_percent_of_their_mean_size": 3.8}, "PBEsol against r²SCAN+rVV10": {"on_each_member's_sign": {"agree": 3, "disagree": 0}, "on_each_pair's_order": {"agree": 3, "disagree": 0}, "mean_difference": -0.133, "mean_absolute_difference_as_percent_of_the_mean_size": 0.5, "mean_absolute_difference_in_changes_between_members_as_percent_of_their_mean_size": 4.8}, "LDA against r²SCAN+rVV10": {"on_each_member's_sign": {"agree": 3, "disagree": 0}, "on_each_pair's_order": {"agree": 3, "disagree": 0}, "mean_difference": 2.43, "mean_absolute_difference_as_percent_of_the_mean_size": 1.7, "mean_absolute_difference_in_changes_between_members_as_percent_of_their_mean_size": 9.7}}}]}